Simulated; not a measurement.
{"formula": "Zr4PtAu", "space_group": "P4/mcc", "property": "plasma frequency and Fermi velocity", "method": {"name": "r²SCAN", "program": "The DFT code and BoltzTraP2 26.3.1", "known_error": "In our tests on 28 metals, its plasma frequencies missed the measured ones by 13% in the median and were mostly too high, most of all in the magnets Fe and FeSn, at 1.7 and 2.6 times the measured."}, "notes": ["BoltzTraP2 interpolated the bands from 548 irreducible k-points. The sums over the Fermi surface are at 300 K, without spin–orbit coupling. The plasma frequency is Drude's, unscreened. All electrons are taken to have one mean free path λ, which isn't calculated. Correlations that make electrons heavier are left out."], "structure": {"cell": {"a": 6.727, "c": 5.507}, "sites": [["Zr", "8m", 0.1527, 0.3384, 0], ["Pt", "2a", 0, 0, 0.25], ["Au", "2c", 0.5, 0.5, 0.25]], "relaxed_in": "r²SCAN", "starting_structure": "a calculated one from the Alexandria database"}, "values": {"plasma_frequency_eV": 2.38, "rms_fermi_velocity_1e5_m_per_s": 2.2, "resistivity_times_mean_free_path_1e-16_ohm_m2": 21.0, "lowest_plasma_frequency_eV": 2.15, "highest_plasma_frequency_eV": 2.8, "resistivity_times_mean_free_path_along_best_axis_1e-16_ohm_m2": 15.0, "resistivity_times_mean_free_path_along_worst_axis_1e-16_ohm_m2": 26.2}, "ground_state": {"method": "r²SCAN", "program": "dft", "energy_above_hull_meV_per_atom": 40, "magnetic_order": "none"}, "notes_on_the_results": {"notes": ["The plasma frequency is 2.15 eV in the ab plane and 2.80 along c, with a root mean square of 2.38. On their own k-mesh, these sums have 0.93 states per eV and atom at the Fermi level.", "The resistivity times λ is 26.2 × 10⁻¹⁶ Ω m² in the ab plane and 15.0 along c, with a harmonic mean of 21.0."]}, "run_times": {"this_property": ["r²SCAN single point with band energies (12 atoms, 160 k-points, bands at 42 k-points): 20 s on 4 vCPUs (Intel Xeon).", "r²SCAN single point with band energies, 6 runs (12 atoms, 160 k-points): from 12 s (bands at 90 k-points) to 23 s (bands at 320 k-points) on 16 vCPUs (AMD EPYC), summing to 1.8 min.", "BoltzTraP2, band interpolation and Boltzmann transport, 4 runs (12 atoms): from 3 s (14 bands, 42 irreducible k-points) to 5 s (15 bands, 548 irreducible k-points) on 4 vCPUs (Intel Xeon), summing to 14 s.", "Together these used 32 vCPU-minutes."]}}